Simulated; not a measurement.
{"formula": "Ac2ScCrO6", "space_group": "P2_1/c", "property": "relaxed structure and formation energy", "method": {"name": "r²SCAN+U (U = 1 eV on Cr)", "program": "dft", "known_error": "On oxides and halides with a U in our tests, it missed measured formation enthalpies by 0.03 eV per atom and volumes by 1% on average."}, "notes": ["A learned potential took the relaxation's first steps, and DFT finished it. No distortion of lower symmetry was looked for, except any that an order of spins or orbitals brings, so the crystal may be unstable against one.", "The values with spin–orbit coupling rest on a further run, with no atom moved and the spins started along c. All the others leave it out.", "The hull is built from a list of measured and predicted phases of these elements, in the same method. Most of those were relaxed by a learned potential and then loosely by DFT, which in a few left the potential's cell as it was.", "The energies of the metals with a U, and of O₂, F₂ and Cl₂, each have a shift that is fitted to measured formation enthalpies.", "A label such as O1 counts that element's sites, in the structure's order.", "The formation energy is relative to hcp Sc (ferromagnetic in r²SCAN, unlike the real metal; the moments lower that metal by about 40 meV per Sc atom), Cr's fitted energy, fcc Ac and O₂'s fitted energy.", "Our list of phases has no other structure of this formula, so none was compared.", "Actinium has no stable isotope, so this crystal is radioactive.", "Its gap is called direct or indirect in the zone of the magnetic cell, which is twice as large as the crystal's primitive cell and folds its bands.", "In our tests on oxides, the gap in r²SCAN with a U missed measured ones by 0.5 eV on average, and was about as often too wide as too narrow.", "r²SCAN+U can choose the wrong magnetic order, or give one to a crystal that really has none."], "structure": {"cell": {"a": 5.724, "b": 5.676, "c": 9.85, "beta": 125.38}, "sites": [["Sc", "2a", 0, 0, 0], ["Cr", "2d", 0.5, 0, 0.5], ["Ac", "4e", 0.2546, 0.0102, 0.7507], ["O", "4e", 0.194, 0.0048, 0.2555], ["O", "4e", 0.2758, 0.7319, 0.033], ["O", "4e", 0.3017, 0.2415, 0.0328]], "relaxed_in": "r²SCAN+U (U = 1 eV on Cr)", "before_relaxation": {"source": "a calculated one from the Alexandria database", "space_group": "P2_1/c", "cell": {"a": 5.76, "b": 5.749, "c": 9.948, "beta": 125.26}, "sites": [["Sc", "2a", 0, 0, 0], ["Cr", "2d", 0.5, 0, 0.5], ["Ac", "4e", 0.2558, 0.024, 0.7505], ["O", "4e", 0.1865, 0.0124, 0.2545], ["O", "4e", 0.2644, 0.7186, 0.0366], ["O", "4e", 0.3183, 0.2265, 0.0363]]}}, "values": {"formation_energy_eV_per_atom": -3.555, "energy_above_hull_meV_per_atom": 0, "band_gap_eV": 3.41, "gap_is_direct": true, "least_direct_gap_eV": 3.41, "density_g_per_cm3": 8.23, "volume_Å3_per_atom": 13.05, "magnetic_order": "antiferromagnetic", "kind_of_order_is_decided_in_this_method": true, "net_moment_μB_per_formula_unit": 0.0, "formation_energy_with_spin_orbit_eV_per_atom": -3.55, "band_gap_with_spin_orbit_eV": 3.4, "dimensions_of_bonding": 3, "is_polar": false, "nearest_neighbours_Å": {"Cr–O": 1.99, "Sc–O": 2.08, "Ac–O": 2.53}, "neighbours": {"Sc": "6 O at 2.08 Å [ScO₆ octahedron]", "Cr": "6 O (4 at 1.99 and 2 at 2.00 Å) [CrO₆ octahedron]", "Ac": "12 O at 2.53 to 3.19 Å [distorted AcO₁₂ cuboctahedron]", "O1": "1 Cr at 2.00 Å, 1 Sc at 2.08 Å (Cr–O–Sc 160°) and 3 Ac (1 at 2.53, 1 at 2.78 and 1 at 2.95 Å)", "O2": "1 Cr at 1.99 Å, 1 Sc at 2.08 Å (Cr–O–Sc 164°) and 4 Ac at 2.61 to 3.14 Å", "O3": "1 Cr at 1.99 Å, 1 Sc at 2.08 Å (Cr–O–Sc 164°) and 4 Ac at 2.60 to 3.16 Å"}, "shortest_distances_of_other_pairs_Å": {"Cr–Ac": 3.43, "Sc–Ac": 3.43, "Ac–Ac": 4.0}, "lowest_mixture_of_other_formulas": [{"formula": "AcScO3", "space_group": "Pnma", "share_of_atoms": 0.5, "formation_energy_eV_per_atom": -3.912, "structure_is_by_analogy": true}, {"formula": "AcCrO3", "space_group": "Pnma", "share_of_atoms": 0.5, "formation_energy_eV_per_atom": -3.197, "structure_is_by_analogy": true}], "energy_above_that_mixture_meV_per_atom": 0}, "notes_on_the_results": {"notes": ["Through its 6 O, Sc shares faces with 8 Ac, and corners with 6 Cr. Through its 6 O, Cr shares faces with 8 Ac, and corners with 6 Sc. Through its 12 O, Ac shares faces with 4 Sc, 4 Cr and 6 Ac, and corners with 12 Ac.", "The relaxed crystal is itself among the listed phases, one from Alexandria.", "Occupations of the d shells' natural orbitals, out of 1 for each spin, with U = 1 eV on Cr: Cr, majority 0.98 × 3, 0.30 × 2 and minority 0.24 × 2, 0.09 × 3."]}, "run_times": {"relaxation_and_ground_state": ["The learned potential PET-OMat, first guess at the structure, which DFT may not use (20 atoms): 13 s on 4 vCPUs (AMD EPYC).", "r²SCAN+U single point, 6 runs (20 atoms): from 18 s (24 k-points, spin-polarised, light settings) to 91 s (36 k-points, spin-polarised) on 4 vCPUs, summing to 5.8 min.", "r²SCAN+U single point, 6 runs (40 atoms, 12 k-points, spin-polarised, light settings): 29 to 39 s each on 16 vCPUs (Intel Xeon), summing to 3.4 min.", "r²SCAN+U relaxation, 5 runs (spin-polarised): from 87 s (20 atoms, 150 k-points, 2 steps) to 7.5 min (40 atoms, 96 k-points, 3 steps) on 16 vCPUs (Intel Xeon), summing to 14 min.", "r²SCAN+U single point with band energies, 3 runs (40 atoms, spin-polarised): from 88 s (16 k-points, bands at 10 k-points) to 12 min (96 k-points, bands at 78 k-points) on 16 vCPUs (Intel Xeon), summing to 17 min.", "r²SCAN+U+SOC single point with band energies (40 atoms, 16 k-points, bands at 10 k-points): 20 min on 16 vCPUs (Intel Xeon).", "Together these used 15 vCPU-hours."]}}